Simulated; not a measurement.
{"formula": "CaVP2O7", "space_group": "P2_1/c", "property": "relaxed structure and formation energy", "method": {"name": "r²SCAN+U (U = 1 eV on V)", "program": "dft", "known_error": "On oxides and halides with a U in our tests, it missed measured formation enthalpies by 0.03 eV per atom and volumes by 1% on average. Its competing phases and elements may have used any of our builds. Put on one zero, their energies agreed within 0.13 meV per atom in nine of ten, but about one magnetic run in fifty ended in another state."}, "notes": ["The hull is built from a list of measured and predicted phases of these elements, in the same method. Most of those were relaxed by a learned potential and then loosely by DFT, which in a few left the potential's cell as it was.", "The energies of the metals with a U, and of O₂, F₂ and Cl₂, each have a shift that is fitted to measured formation enthalpies.", "A label such as P1 counts that element's sites, in the structure's order.", "The formation energy is relative to fcc Ca, V's fitted energy, black P (measured enthalpies usually start from red P or else from white P, which lies higher) and O₂'s fitted energy.", "In our tests on oxides, the gap in r²SCAN with a U missed measured ones by 0.5 eV on average, and was about as often too wide as too narrow.", "r²SCAN+U can choose the wrong magnetic order, or give one to a crystal that really has none."], "values": {"formation_energy_eV_per_atom": -2.771, "energy_above_hull_meV_per_atom": 22, "band_gap_eV": 3.16, "gap_is_direct": true, "least_direct_gap_eV": 3.16, "density_g_per_cm3": 3.35, "volume_Å3_per_atom": 11.95, "magnetic_order": "antiferromagnetic", "kind_of_order_is_decided_in_this_method": true, "net_moment_μB_per_formula_unit": 0.0, "dimensions_of_bonding": 3, "is_polar": false, "nearest_neighbours_Å": {"P–O": 1.51, "V–O": 2.12, "Ca–O": 2.29}, "neighbours": {"Ca": "7 O (6 at 2.29 to 2.52 and 1 at 2.98 Å) [1 more O at 3.37 Å]", "V": "6 O at 2.12 to 2.19 Å [VO₆ octahedron, angles 78 to 111°]", "P1 and P2": "4 O at 1.51 to 1.60 Å", "O1, O2, O3 and O5": "1 P at 1.51 to 1.53 Å, 1 V at 2.12 to 2.19 Å and 1 Ca at 2.29 to 2.49 Å", "O4": "2 P at 1.60 Å (153° apart) and 1 Ca at 2.98 Å", "O6": "1 P at 1.52 Å and 2 Ca at 2.30 and 2.52 Å", "O7": "1 P at 1.53 Å and 2 V at 2.17 and 2.18 Å"}, "shortest_distances_of_other_pairs_Å": {"Ca–P": 3.29, "Ca–V": 3.33, "V–V": 3.39, "Ca–Ca": 3.59}, "lowest_mixture_of_other_formulas": [{"formula": "Ca2V(PO4)(P2O7)", "space_group": "P2_1/c", "share_of_atoms": 0.618, "formation_energy_eV_per_atom": -2.915, "structure_is_from": "the Materials Project"}, {"formula": "CaV2O(PO4)2", "space_group": "Pnma", "share_of_atoms": 0.255, "formation_energy_eV_per_atom": -2.79, "structure_is_from": "the Materials Project"}, {"formula": "VPO4", "space_group": "Cmcm", "share_of_atoms": 0.109, "formation_energy_eV_per_atom": -2.574, "structure_is_from": "the Materials Project"}, {"formula": "P", "share_of_atoms": 0.018}], "energy_above_that_mixture_meV_per_atom": 22}, "structure": {"cell": {"a": 7.365, "b": 8.755, "c": 9.121, "beta": 116.64}, "sites": [["Ca", "4e", 0.2371, 0.0512, 0.3852], ["V", "4e", 0.2641, 0.0689, 0.8799], ["P", "4e", 0.0333, 0.7497, 0.9695], ["P", "4e", 0.4617, 0.732, 0.2692], ["O", "4e", 0.0219, 0.1069, 0.6381], ["O", "4e", 0.0552, 0.607, 0.3859], ["O", "4e", 0.1042, 0.2326, 0.9481], ["O", "4e", 0.2515, 0.6996, 0.1104], ["O", "4e", 0.3851, 0.2416, 0.2996], ["O", "4e", 0.4525, 0.6231, 0.8568], ["O", "4e", 0.4881, 0.589, 0.3731]], "relaxed_in": "r²SCAN+U (U = 1 eV on V)", "before_relaxation": {"source": "a calculated one from the Materials Project", "space_group": "P2_1/c", "cell": {"a": 7.425, "b": 8.906, "c": 9.309, "beta": 115.63}, "sites": [["Ca", "4e", 0.2146, 0.0496, 0.3538], ["V", "4e", 0.2719, 0.075, 0.8865], ["P", "4e", 0.0357, 0.7423, 0.9703], ["P", "4e", 0.4449, 0.7241, 0.2593], ["O", "4e", 0.0277, 0.111, 0.6485], ["O", "4e", 0.0712, 0.6105, 0.4016], ["O", "4e", 0.1056, 0.2412, 0.9496], ["O", "4e", 0.2432, 0.6754, 0.1041], ["O", "4e", 0.3981, 0.2372, 0.3065], ["O", "4e", 0.4113, 0.6317, 0.8309], ["O", "4e", 0.4833, 0.5868, 0.3698]]}}, "notes_on_the_results": {"notes": ["DFT reaches this structure both by itself and after a learned potential has taken the relaxation's first steps. No distortion of lower symmetry was looked for, except any that an order of spins or orbitals brings, so the crystal may be unstable against one.", "Through its 7 O, Ca shares edges with 1 Ca, 2 V and 1 P, and corners with 6 P. Through its 6 O, V shares edges with 2 Ca and 1 V, and corners with 6 P. Through its 4 O, P1 shares an edge with 1 Ca, and corners with 2 Ca, 3 V and 1 P (P–O–P 153°). Through its 4 O, P2 shares corners with 4 Ca, 3 V and 1 P (P–O–P 153°).", "Another structure of this formula, one from the Materials Project in space group P-1, lies 22 meV per atom below the crystal. That structure has a formation energy of −2.793 eV per atom and 11.7 Å³ per atom, and is listed with 22 atoms in its primitive cell. On its own mesh of k-points, that structure's gap is 3.3 eV in r²SCAN+U (a full calculation may find another magnetic order, and a gap that differs by about 1 eV).", "Occupations of the d shells' natural orbitals, out of 1 for each spin, with U = 1 eV on V: V, majority 0.99 × 3, 0.12 × 2 and minority 0.10 × 2, 0.03 × 3.", "The band gap is direct, at Γ."]}, "run_times": {"relaxation_and_ground_state": ["The learned potential PET-OMat, first guess at the structure, which DFT may not use (44 atoms): 20 s on 4 vCPUs (AMD EPYC).", "r²SCAN+U single point, 21 runs (spin-polarised): from 11 s (44 atoms, 20 k-points, light settings) to 76 s (44 atoms, 72 k-points) on 16 vCPUs, summing to 8.8 min.", "r²SCAN+U single point (44 atoms, 20 k-points, light settings): 28 s on 4 vCPUs (AMD EPYC).", "r²SCAN+U relaxation, 2 runs (44 atoms, spin-polarised): 35 s (16 k-points, 8 steps) and 39 s (20 k-points, 7 steps) on 16 vCPUs (AMD EPYC).", "r²SCAN+U single point with band energies, 2 runs (44 atoms, 72 k-points, spin-polarised): 59 s (bands at 15 k-points) and 2.1 min (bands at 54 k-points) on 16 vCPUs (AMD EPYC).", "Together these used 3.5 vCPU-hours."]}}